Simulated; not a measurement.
{"formula": "Ti3Al", "space_group": "I4/mmm", "property": "optical response and colour of a metal", "method": {"name": "r²SCAN", "program": "dft", "known_error": "In our tests on 21 metals, its reflectance near 633 nm missed the measured one by 4 percentage points in the median, but by 19 to 28 in copper, TiN and AuAl₂, and in an earlier test by 38 in VN."}, "notes": ["The spectrum is that of independent particles, without local fields or spin–orbit coupling. The free electrons' damping isn't calculated, but taken as 0.1 eV. The transitions between bands are smeared by 0.1 eV, and their lifetimes, which would smooth peaks and dips, are left out.", "A reflectance is a flat surface's at normal incidence, and the colour is that of its mirror reflection in daylight. They and ε are means over polarisations. The film is free-standing and has that mean ε, and the sunlight is AM1.5G. The sphere is far smaller than the wavelength, and a value for a range is a mean over photon energy.", "These are the figures of the magnetic order that is given, and can change much with that order. The plasma energy and colour can be far off if the moments are false. Its magnetic order, with its orbitals, has less symmetry than the structure, and so adds to any difference between polarisations. Domains, or warmth, would average that part out.", "The lowest plasmon is taken as the first energy at which ε₁ rises through zero with an ε₂ under 2, or under 5 if that zero is sharp. The strongest peak of energy loss can lie far higher. Over 8 eV ε₁ often grazes zero, so the plasmon can be many eV wide, and another zero could have counted. Its energy hasn't been tested against measurement."], "caution": "The crystal's structure or ground state is in some doubt; see the notes after the results.", "values": {"unscreened_plasma_energy_of_free_electrons_eV": 2.36, "polarisation_of_plasmon_and_onset": "across c", "lowest_plasmon_eV": 16.43, "interband_onset_eV": null, "reflectance_percent": {"450 nm": 55, "550 nm": 57, "633 nm": 58, "650 nm": 58}, "permittivity_at_633_nm": {"ε1": -0.18, "ε2": 27}, "interband_ε2": {"0.5 eV": 61, "0.75 eV": 51, "1 eV": 41, "1.25 eV": 35, "1.5 eV": 29, "2 eV": 26, "3 eV": 15, "5 eV": 6.8}, "plasmonic_quality_−ε1/ε2_at_633_nm": 0.01, "colour_CIELAB": {"L*": 80, "a*": 0, "b*": 2, "C*": 2}, "sunlight_absorbed_by_an_opaque_piece_percent": 41, "daylight_through_a_10_nm_film_percent": 19, "width_of_hyperbolic_range_eV": null, "absorption_of_a_small_sphere_in_water_um2_per_um3": {"400 to 700 nm": 14, "700 to 1350 nm": 4.3}, "mean_interband_ε2_from_800_to_2500_nm": 42}, "structure": {"cell": {"a": 3.966, "c": 8.544}, "sites": [["Ti", "2a", 0, 0, 0], ["Ti", "4d", 0, 0.5, 0.25], ["Al", "2b", 0, 0, 0.5]], "relaxed_in": "r²SCAN", "starting_structure": "a calculated one from the Open Quantum Materials Database"}, "ground_state": {"method": "r²SCAN", "program": "dft", "energy_above_hull_meV_per_atom": 26, "magnetic_order": "antiferromagnetic"}, "notes_on_the_results": {"notes": ["The free electrons' plasma energy is 2.36 eV (2.7 across c and 1.6 along c). The plasmon is given for light polarised across c, where the crystal conducts best. That polarisation's ε₁ first rises through zero at 0.35 eV, but with an ε₂ of 89 that is too damped to count as a plasmon. The lowest zero that is sharp, or has little loss, is the plasmon at 16.43 eV.", "Up to 8 eV, the mean ε₂ of the transitions between bands has a local peak of 7.1 at 6.5 eV. For light polarised across c, the ε₂ of the transitions between bands is already over 1 at 0.3 eV, the lowest energy that is looked at, so no onset is given. A clear window, in which it stays under 1 just above the plasmon, is looked for only where the plasmon lies under 5 eV.", "At 633 nm, by axis, ε is −0.86 + 24i across c and 1.2 + 32i along c. Depending on the polarisation, the reflectance runs from 56 to 60%, a contrast of 4 points.", "The absorption of a small sphere of it in water has no strong, clear peak between 0.5 and 5 eV, but rises to 78 μm² per μm³ by 5 eV. The sphere's plasmon needs ε₁ near −3.5 and a small ε₂.", "From 0.64 eV to 1.74 eV, ε₁ is negative for one polarisation and positive for another, and that is the widest of several such stretches. But to count as hyperbolic it has to be larger in size than ε₂ in both, and no such range is 0.05 eV wide. Within that stretch it comes nearest at 1.24 eV, where ε is −0.58 + 35i across c and 13 + 37i along c.", "The order of its spins splits polarisations that the structure makes alike, so its contrast between polarisations and any hyperbolic range may owe something to that order, and aren't given as values.", "The remaining notes are on the crystal's structure and ground state.", "The crystal lies 26 meV per atom above another structure of this formula, one from the Materials Project in space group P6_3/mmc.", "DFT often gives a metal weak moments that the real one lacks, so this one's may not be real.", "In its magnetic order, a distortion strains the crystal by up to 0.7% and shifts atoms by up to 0.01 Å, which is averaged out in the structure that is given."]}, "run_times": {"this_property": ["r²SCAN single point with independent-particle optics (8 atoms, 1,600 k-points, 71 empty bands, spin-polarised): 44 min on 16 vCPUs (AMD EPYC)."]}}